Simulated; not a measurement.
{"formula": "Cs2OsO4", "space_group": "Cmcm", "property": "magnetic ground state among collinear orders", "method": {"name": "r²SCAN+rVV10", "program": "dft", "known_error": "On insulators without a U in our tests, it told rightly whether a magnet has a net moment or is an antiferromagnet in 124 of 135, missed measured ordered moments by 0.4 μB on average, and gave an order to 9 of 22 that really have none. Its competing phases and elements may have used any of our builds. Put on one zero, their energies agreed within 0.13 meV per atom in nine of ten, but about one magnetic run in fifty ended in another state."}, "notes": ["The moments are spins alone, and a site's is that within a sphere whose radius is about 0.4 of its atom's shortest bond. That holds only a third to three quarters of a 4d or 5d ion's spin.", "A label such as O1 counts that element's sites, in the structure's order.", "The values with spin–orbit coupling rest on a further run, with no atom moved and the spins started along c. All the others leave it out.", "Without a U, the gap in r²SCAN+rVV10 of a compound with moments on an open d shell can be several times too narrow.", "The magnetic orders were compared without spin–orbit coupling, which is strong on Os, and can change which is lowest."], "caution": "Some of these results are doubtful; see the notes after them.", "values": {"magnetic_order": "antiferromagnetic", "kind_of_order_is_decided_in_this_method": true, "net_moment_μB_per_formula_unit": 0.0, "site_moments_μB": {"Os": [0.67, -0.67], "O1": [0.16, -0.16], "O2": [0.19, -0.19]}, "with_spin_orbit": {"sizes_of_spin_moments_μB": {"Os": 0.65, "O": 0.17}}, "without_it_on_the_same_k_points": {"sizes_of_spin_moments_μB": {"Os": 0.67, "O": 0.17}}, "list_of_orders": [{"order": "the ground state's order (spins opposed in all of the Os–Os pairs at 5.57 Å, all at 6.00 Å and none at 6.55 Å)", "energy_meV_per_magnetic_atom": -2.0}, {"order": "spins opposed in none of the Os–Os pairs at 5.57 Å, half at 6.00 Å and half at 6.55 Å", "energy_meV_per_magnetic_atom": -1.4}, {"order": "spins opposed in half of the Os–Os pairs at 5.57 Å, half at 6.00 Å and half at 6.55 Å", "energy_meV_per_magnetic_atom": -1.2}, {"order": "spins opposed in half of the Os–Os pairs at 5.57 Å, half at 6.00 Å and none at 6.55 Å", "energy_meV_per_magnetic_atom": -1.2}, {"order": "parallel spins", "energy_meV_per_magnetic_atom": 0}]}, "structure": {"cell": {"a": 6.704, "b": 11.252, "c": 8.872}, "sites": [["Cs", "4a", 0, 0, 0], ["Cs", "4c", 0, 0.3093, 0.25], ["Os", "4c", 0, 0.6495, 0.25], ["O", "8f", 0, 0.2589, 0.586], ["O", "8g", 0.2119, 0.5507, 0.25]], "relaxed_in": "r²SCAN+rVV10", "starting_structure": "a calculated one, made by putting other elements into a structure from the Materials Project or the Crystallography Open Database and relaxing it with the learned potential PET-OMat"}, "ground_state": {"method": "r²SCAN+rVV10", "program": "dft", "energy_above_hull_meV_per_atom": 58}, "notes_on_the_results": {"notes": ["By their coarse meshes of k-points, the list's energies can be several meV off.", "Another structure of this formula, one from our own calculations in space group Pnma, lies 55 meV per atom below the crystal.", "Spins are opposed in all of the Os–Os pairs at 5.57 Å and in all at 6.00 Å. The spins form alternating (001) layers, 4.4 Å apart.", "This is the lowest state found from ten collinear starts. The list's distances and energies, per Os, are from rougher runs with fewer k-points, on the structure relaxed from parallel spins. With the full k-points, and relaxed only where that promised a gain, this state lies 2.0 meV per Os below parallel spins. Relaxing this order promised next to no gain, so its structure is the one to which the parallel start relaxed. The list leaves out further states, from −0.8 up."]}}